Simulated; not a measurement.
{"formula": "TlAcF4", "space_group": "I4_1/amd", "property": "Bader charges", "method": {"name": "r²SCAN, with Bader's analysis of the density", "program": "our DFT code", "known_error": "In our tests on over 100 crystals, our DFT code's and VASP's mean charges of an element differed by 0.01 e in the median, and by about 0.3 e at most, in perchlorates, where our DFT code's match a calculation with all the electrons."}, "notes": ["A Bader charge is not an oxidation state: in a salt it's usually smaller, and in an alloy it also counts how the atoms share the space.", "Our own script averages the atoms' charges, and gives any maximum of the density on a bond between two like atoms of a non-metal or metalloid to those atoms.", "The values leave out spin–orbit coupling.", "The remaining notes are on the crystal's structure and ground state.", "Without spin–orbit coupling, the gap in r²SCAN of a halide of Tl or Pb is typically about 10% too narrow.", "With spin–orbit coupling a gap in r²SCAN is usually too narrow, so it needn't be nearer the real one than the gap without."], "structure": {"origin_choice": 2, "cell": {"a": 6.283, "c": 11.866}, "sites": [["Tl", "4a", 0, 0.75, 0.125], ["Ac", "4b", 0, 0.25, 0.375], ["F", "16f", 0.2896, 0, 0]], "relaxed_in": "r²SCAN", "starting_structure": "a calculated one from the Open Quantum Materials Database"}, "values": {"mean_charges_e": {"Tl": 0.88, "Ac": 2.49, "F": -0.84}, "mean_basin_volumes_Å3": {"Tl": 28.7, "Ac": 21.9, "F": 15.9}}, "ground_state": {"method": "r²SCAN", "program": "our DFT code", "energy_above_hull_meV_per_atom": 61, "magnetic_order": "none"}, "notes_on_the_results": {"notes": ["The basins leave out 3% of the cell, where the density is under 0.001 electrons per bohr³."]}, "run_times": {"this_property": ["Our DFT code, r²SCAN single point with Bader charges (12 atoms, 200 k-points): 27 s on 4 vCPUs (Intel Xeon)."]}}